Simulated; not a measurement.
{"formula": "AgScSe2", "space_group": "P-3m1", "property": "point defect", "of": {"defect": "As on Se's site"}, "method": {"name": "r²SCAN supercell at one k-point, searched from several starting structures in PBEsol, corrected for its size, and set against HSE06's band edges", "program": "VASP 6.6.1, with our DFT code for the band edges and the permittivity, and pydefect 0.10.1 for the correction", "known_error": "Twenty-four acceptors' levels were 0.26 eV from measured ones on average, and mostly too deep; formation energies were 0.5 eV off for Schottky and Frenkel pairs, nearly all in halides, and a like calculation of neutral oxygen vacancies was 0.8 eV off."}, "notes": ["Charges from +3 to −1 were calculated, in a supercell of 48 atoms whose images lie 10.2 Å apart. There, at one mean-value k-point, away from Γ, VASP relaxed 17 defect structures with PBEsol, and then, with r²SCAN, the best at each charge that the defect held. A relaxation stops, often at its first step in the second functional, once it is predicted to gain under 4 meV more in the first or 8 meV in the second, and that gain is counted. One that runs out of steps may have up to 50 meV left. The size correction (after Kumagai and Oba) uses a static permittivity of 16 to 27 by axis.", "The remaining notes are on the crystal's structure and ground state.", "r²SCAN puts Cu's and Ag's filled d levels too high, so such a compound's gap is typically 0.6 to 1.1 eV too narrow, and can close."], "caution": "Some of these results are doubtful; see the notes after them.", "values": {"host_band_gap_eV": 1.52, "stable_charges": [0, -1], "transition_levels": [{"charges": "0/-1", "above_valence_band_eV": 0.21, "below_conduction_band_eV": 1.31}], "formation_energy_with_fermi_level_at_valence_band_top_eV": {"+2": 2.43, "+1": 1.9, "0": 1.61, "-1": 1.82}, "formation_energy_with_fermi_level_in_mid_gap_eV": 1.06, "growth_for_these_energies": {"favours_the_defect": "most", "chemical_potentials_from_elements_at_0_K_eV": {"As": 0.0, "Se": -0.4}, "in_equilibrium_with": ["elemental Ag", "elemental As", "solid Sc₂Se₃ from the Materials Project"]}, "unpaired_electrons": {"0": 1, "-1": 0}, "capture_of_a_carrier": {"charge_before": 0, "captures": "electron", "zero_phonon_line_eV": 1.31, "relaxation_energy_eV": 0.15, "mean_phonon_energy_meV": null, "huang_rhys_factor": null, "classical_barrier_to_nonradiative_capture_eV": null, "emission_peak_if_radiative_eV": 1.16, "emission_width_at_300_K_eV": 0.21}}, "structure": {"cell": {"a": 3.896, "c": 6.627}, "sites": [["Ag", "1a", 0, 0, 0], ["Sc", "1b", 0, 0, 0.5], ["Se", "2d", "1/3", "2/3", 0.2683]], "relaxed_in": "r²SCAN", "starting_structure": "a calculated one from the Materials Project"}, "ground_state": {"method": "r²SCAN", "program": "our DFT code", "energy_above_hull_meV_per_atom": 0, "magnetic_order": "none"}, "notes_on_the_results": {"notes": ["Aligned by the mean electrostatic potential, HSE06's valence-band top lies 0.27 eV below r²SCAN's, and its conduction-band bottom 0.26 eV above r²SCAN's, whose gap is 0.98 eV with the supercell's settings. Unless it is said below, a deep level stays put while those edges move, so its depth changes by that edge's shift.", "No positive state was found to be stable in the gap (though the crossing (+1/0) lies only 0.29 eV inside the valence band).", "At a charge of −1, it has 3 Ag at 2.67 Å and 3 Sc at 2.68 Å, where Se had 3 Sc at 2.72 Å and 3 Ag at 2.87 Å. At a charge of 0, with one unpaired electron, it has 3 Ag at 2.66 Å and 3 Sc at 2.72 Å, where Se had 3 Sc at 2.72 Å and 3 Ag at 2.87 Å.", "At a charge of 0 the defect can capture an electron from the conduction-band bottom, which frees 1.31 eV. The atoms then move, by 1.6 amu^½ Å in mass-weighted distance, and give 0.15 eV to phonons, so the emission peaks at 1.16 eV. Of that relaxation, 0.09 eV is the correction for the cell's size, mostly for the ions' polarisation beyond it. The motion and its forces are only those within the cell. They relax too little within the cell for the phonons' energy to be told from noise, but by a classical estimate the band is 0.21 eV wide at half its height at 300 K. As it came, that energy is 24 meV, for a Huang–Rhys factor of 6.0, which is only for information. The two states' parabolas cross 2.3 eV up, which is the classical barrier to capture without light. Any error in HSE06's gap passes into these energies. With so little relaxation the barrier can't be told from noise either. In our tests in GaN, this method's emission peaks were 0.15 to 0.9 eV too low.", "These numbers aren't settled, and are only for information. With the Fermi level at the valence-band top, the formation energy came out at 3.02 eV at a charge of +3.", "At a charge of +2 and +1, where it isn't stable, the last carriers may be the band's own, which only so small a cell holds near the defect. Only the nearest neighbours are listed, so longer bonds may be left out."]}, "run_times": {"this_property": ["Our DFT code, r²SCAN single point (4 atoms, 144 k-points): 5 s on 4 vCPUs (AMD EPYC).", "Our DFT code, HSE06 single point with band energies (4 atoms, 196 k-points, bands at 3 k-points): 34 s on 16 vCPUs (AMD EPYC).", "Our DFT code, r²SCAN single point with band energies (4 atoms, 243 k-points, bands at 4 k-points): 5 s on 4 vCPUs (AMD EPYC).", "Our DFT code, r²SCAN DFPT Γ-point phonons, permittivity and Born charges with their ground state (4 atoms, 196 k-points, 405-point k-mesh for the density and further k-points of its own for the field's response): 72 s on 4 vCPUs (AMD EPYC).", "pydefect, finite-size charge corrections, 24 runs: 2 to 3 s each on 4 vCPUs (AMD EPYC), summing to 65 s.", "Its runs, timed or not, include those on the perfect crystal, and any on an element, but not those behind its hull of competing phases."]}}